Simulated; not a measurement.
{"formula": "Ni2Pd8Zn", "space_group": "C2/m", "property": "magnetic ground state among collinear orders", "method": {"name": "r²SCAN", "program": "dft", "known_error": "On metals of V to Ni other than oxides and halides in our tests, it told rightly whether a magnet has a net moment or is an antiferromagnet in 82 of 96, made strong magnets' net moments 14% too large on average, and gave moments to 13 of 22 that have no magnetic order. Its competing phases and elements may have used any of our builds. Put on one zero, their energies agreed within 0.13 meV per atom in nine of ten, but about one magnetic run in fifty ended in another state."}, "notes": ["The moments are spins alone, and a site's is that within a sphere whose radius is about 0.4 of its atom's shortest bond.", "A label such as Pd1 counts that element's sites, in the structure's order.", "Moments that are too large can reverse the polarisation's sign, as they do in iron.", "In our tests r²SCAN made most magnetic metals' net moments too large, a few by over half. A weak moment can be several times too large, and even a large one may not be real."], "caution": "Some of these results are doubtful; see the notes after them.", "structure": {"cell": {"a": 13.724, "b": 3.897, "c": 6.072, "beta": 106.28}, "sites": [["Ni", "4i", 0.2735, 0, 0.3604], ["Pd", "4i", 0.0973, 0, 0.4608], ["Pd", "4i", 0.1806, 0, 0.921], ["Pd", "4i", 0.3559, 0, 0.7995], ["Pd", "4i", 0.4551, 0, 0.2674], ["Zn", "2a", 0, 0, 0]], "relaxed_in": "r²SCAN", "starting_structure": "a calculated one from the Alexandria database"}, "values": {"magnetic_order": "ferromagnetic", "kind_of_order_is_decided_in_this_method": true, "net_moment_μB_per_formula_unit": 3.88, "magnetisation_T": 0.29, "site_moments_μB": {"Ni": 1.17, "Pd1": 0.23, "Pd2": 0.24, "Pd3": 0.25, "Pd4": 0.18}, "spin_polarisation_at_fermi_level_percent": -62, "list_of_orders": [{"order": "parallel spins", "energy_meV_per_magnetic_atom": 0}, {"order": "spins opposed in none of the Ni–Ni pairs at 2.77 Å, none at 4.67 Å and half at 5.97 Å", "energy_meV_per_magnetic_atom": 7.8}, {"order": "spins opposed in none of the Ni–Ni pairs at 2.77 Å, none at 4.67 Å and all at 5.97 Å", "energy_meV_per_magnetic_atom": 15.4}, {"order": "spins opposed in none of the Ni–Ni pairs at 2.77 Å, all at 4.67 Å and none at 5.97 Å", "energy_meV_per_magnetic_atom": 35}, {"order": "spins opposed in all of the Ni–Ni pairs at 2.77 Å, none at 4.67 Å and all at 5.97 Å", "energy_meV_per_magnetic_atom": 50}]}, "ground_state": {"method": "r²SCAN", "program": "dft", "energy_above_hull_meV_per_atom": 26}, "notes_on_the_results": {"notes": ["By their coarse meshes of k-points, the list's energies can be several meV off.", "The polarisation is averaged over about 0.1 eV, and is negative since it favours the minority spin.", "This is the lowest state found from 14 collinear starts. The list's distances and energies, per Ni, are from rougher runs with fewer k-points, on the structure relaxed from parallel spins. With the two compared states relaxed and with the full k-points, the best other state of short period (spins opposed in none of the pairs at 2.77 Å, none at 4.67 Å and all at 5.97 Å) lies 13.3 meV per Ni higher. An order that turns over less often, as with two layers up and two down, or unevenly, as with one spin in four, lies closer to parallel spins, at +7.2 meV per Ni with the full k-points, but isn't counted as the best other state. The list leaves out further states, from +38 up."]}}